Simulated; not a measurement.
{"formula": "SrMg4AgIn2", "space_group": "R-3m", "property": "relaxed structure and formation energy", "method": {"name": "r²SCAN", "program": "dft", "known_error": "On alloys and other crystals with few anions or none in our tests, it missed measured formation enthalpies by 0.05 eV per atom and volumes by 1.5% on average. Its competing phases and elements may have used any of our builds. Put on one zero, their energies agreed within 0.13 meV per atom in nine of ten, but about one magnetic run in fifty ended in another state."}, "notes": ["A learned potential took the relaxation's first steps, and DFT finished it. No distortion of lower symmetry was looked for, except any that an order of spins or orbitals brings, so the crystal may be unstable against one.", "The hull is built from a list of measured and predicted phases of these elements, in the same method. Most of those were relaxed by a learned potential and then loosely by DFT, which in a few left the potential's cell as it was.", "In our tests the cohesive energies of 22 transition metals missed by 0.4 eV per atom on average, and a compound carries its elements' errors in proportion.", "The states at the Fermi level are averaged over about 0.1 eV.", "A label such as Mg1 counts that element's sites, in the structure's order.", "Our list of phases has no other structure of this formula, so none was compared."], "values": {"formation_energy_eV_per_atom": -0.197, "energy_above_hull_meV_per_atom": 106, "cohesive_energy_eV_per_atom": 2.24, "band_gap_eV": 0.0, "states_at_fermi_level_per_eV_per_atom": 0.27, "unenhanced_sommerfeld_coefficient_mJ_per_K2_per_mol_of_atoms": 0.63, "density_g_per_cm3": 4.39, "volume_Å3_per_atom": 24.71, "magnetic_order": "none", "dimensions_of_bonding": 3, "is_polar": false, "nearest_neighbours_Å": {"Mg–Ag": 2.66, "Mg–In": 2.84, "Sr–Mg": 3.51}, "neighbours": {"Sr": "8 Mg (6 at 3.51 and 2 at 3.85 Å) and 6 In at 3.63 Å", "Mg1": "3 Ag at 2.97 Å, 4 In (3 at 3.25 and 1 at 3.36 Å), 6 Mg (3 at 3.34 and 3 at 3.35 Å) and 1 Sr at 3.85 Å", "Mg2": "1 Ag at 2.66 Å, 3 In at 2.84 Å, 3 Mg at 3.35 Å and 3 Sr at 3.51 Å", "Ag": "8 Mg (2 at 2.66 and 6 at 2.97 Å) [cube]", "In": "7 Mg (3 at 2.84, 3 at 3.25 and 1 at 3.36 Å) and 3 Sr at 3.63 Å"}, "shortest_distances_of_other_pairs_Å": {"Ag–In": 3.76}, "lowest_mixture_of_other_formulas": [{"formula": "Mg26Ag7", "space_group": "Fm-3", "share_of_atoms": 0.589, "formation_energy_eV_per_atom": -0.117, "structure_is_from": "the Materials Project"}, {"formula": "SrIn2", "space_group": "P6_3/mmc", "share_of_atoms": 0.321, "formation_energy_eV_per_atom": -0.621, "structure_is_from": "the Materials Project"}, {"formula": "SrMg2In2", "space_group": "I4/mmm", "share_of_atoms": 0.089, "formation_energy_eV_per_atom": -0.382, "structure_is_from": "the Materials Project"}], "energy_above_that_mixture_meV_per_atom": 106}, "structure": {"cell": {"a": 4.911, "c": 28.399}, "sites": [["Sr", "3a", 0, 0, 0], ["Mg", "6c", 0, 0, 0.1354], ["Mg", "6c", 0, 0, 0.4062], ["Ag", "3b", 0, 0, 0.5], ["In", "6c", 0, 0, 0.2536]], "relaxed_in": "r²SCAN", "before_relaxation": {"source": "a calculated one from the Alexandria database", "space_group": "R-3m", "cell": {"a": 4.961, "c": 28.102}, "sites": [["Sr", "3a", 0, 0, 0], ["Mg", "6c", 0, 0, 0.1349], ["Mg", "6c", 0, 0, 0.4033], ["Ag", "3b", 0, 0, 0.5], ["In", "6c", 0, 0, 0.2548]]}}, "notes_on_the_results": {"notes": ["The formation energy is relative to fcc Sr (ferromagnetic in r²SCAN, unlike the real metal; the moments lower that metal by about 8 meV per Sr atom), hcp Mg, fcc Ag and tetragonal In.", "No moments survive from a start with parallel spins."]}, "run_times": {"relaxation_and_ground_state": ["The learned potential PET-MAD, first guess at the structure, which DFT may not use (8 atoms): 11 s on 4 vCPUs (AMD EPYC).", "r²SCAN single point, 4 runs (8 atoms): from 4 s (196 k-points, light settings) to 11 s (49 k-points, spin-polarised) on 4 vCPUs, summing to 30 s.", "r²SCAN relaxation (8 atoms, 242 k-points, 5 steps): 4 s on 16 vCPUs (AMD EPYC).", "r²SCAN single point with band energies (8 atoms, 256 k-points, bands at 150 k-points): 6 s on 16 vCPUs (Intel Xeon).", "Together these used 5.4 vCPU-minutes."]}}